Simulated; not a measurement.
{"formula": "Zr10C9", "space_group": "C2/c", "property": "orbital make-up of the electronic states", "method": {"name": "r²SCAN, with Löwdin's projections of the states", "program": "our DFT code", "known_error": "In our tests on 61 crystals, our DFT code and VASP agreed within 0.05 eV on a centre and 1 point on a share nine times in ten, but another choice of orbitals often changes a share by 10 to 60% of itself, and typically moves a centre by 0.1 eV, or by 0.3 for an early metal's d and 0.7 for a metal's p."}, "notes": ["Our DFT code projects the states on free atoms' orbitals, made orthogonal by Löwdin's method, and our own script averages over energy, so counts and shares are approximate.", "A shell's centre is the mean energy of the middle 80% of its filled states, over all its element's atoms, and its marks are the means around their 10% and 90% points. Its count includes its share of the bonds, so a formally empty shell has one too.", "Energies are from the Fermi level, and states are counted down to −17 eV. A shell may have gaps between its marks, so its centre is a mean and needn't be a level. Weight in a distant band can pull a mark far out, and the centre too.", "Densities of states are of both spins, and are converged to about 5%, except beside narrow peaks and in dips. Those at the Fermi level are averaged over about 0.1 eV, so beside a steep edge they take in its tail.", "The rest of the states lies in shells that aren't named, such as most elements' outer s, or in no orbital, as between the atoms. Most metals' empty p shells aren't projected on, so their neighbours' counts and shares take in part of that weight."], "values": {"filled_shells": {"Zr 4d": {"electrons_per_atom": 2.8, "centre_eV": null, "lower_mark_eV": null, "upper_mark_eV": -1.0}, "C 2p": {"electrons_per_atom": 3.3, "centre_eV": -2.72, "lower_mark_eV": -4.2, "upper_mark_eV": -1.4}}, "states_at_the_fermi_level_per_eV_per_atom": 0.22, "mean_states_per_eV_per_atom_in_ranges_from_the_fermi_level": {"−1.5 to 0 eV": 0.27, "−0.3 to 0 eV": 0.19, "0 to 0.3 eV": 0.2, "0 to 1.5 eV": 0.24}, "shares_at_the_fermi_level_percent": {"Zr 4d": 72, "C 2p": 24, "the rest": 4}, "states_at_the_fermi_level_per_eV_per_atom_of_its_element": {"Zr 4d": 0.31, "C 2p": 0.11}}, "structure": {"cell": {"a": 16.32, "b": 6.682, "c": 11.053, "beta": 119.47}, "sites": [["Zr", "8f", 0.0521, 0.1344, 0.1447], ["Zr", "8f", 0.0526, 0.3842, 0.6485], ["Zr", "8f", 0.149, 0.3722, 0.4474], ["Zr", "8f", 0.156, 0.1229, 0.9563], ["Zr", "8f", 0.2477, 0.1245, 0.7497], ["C", "4e", 0, 0.3764, 0.25], ["C", "8f", 0.098, 0.3737, 0.0512], ["C", "8f", 0.0994, 0.1241, 0.5503], ["C", "8f", 0.1985, 0.1224, 0.35], ["C", "8f", 0.2012, 0.3736, 0.8524]], "relaxed_in": "r²SCAN", "starting_structure": "a calculated one from the Materials Project"}, "ground_state": {"method": "r²SCAN", "program": "our DFT code", "energy_above_hull_meV_per_atom": 0, "magnetic_order": "none"}, "notes_on_the_results": {"notes": ["Part of Zr 4d lies far down, among the s bands, which pull its lower mark down to −8.8 eV, and can pull its centre too, which comes out at −3.09 eV, so neither is given as a value.", "Within 1.5 eV of the Fermi level the density of states, per eV and atom and averaged over about 0.1 eV, is highest (0.46) at the lower end of that range. Within 1.5 eV of the Fermi level it is lowest (0.14) at −0.35 eV."]}, "run_times": {"this_property": ["Our DFT code, r²SCAN single point with density of states (38 atoms, 6×6×6 k-mesh, 12×12×12 k-mesh for the density of states): 8.0 min on 16 vCPUs (AMD EPYC)."]}}